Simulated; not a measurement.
{"material": "amorphous Si₆₅Al₂₃Ba₁₂ oxynitride with 19% N", "family": "silicate glasses and oxynitrides", "design": {"base": "Si", "second": "Al", "second_percent": 23, "third": "Ba", "third_percent": 12, "fourth": null, "fourth_percent": 0, "nitrogen": 19}, "nominal_atomic_percent": {"Al": 8.81, "Ba": 4.59, "N": 11.73, "O": 49.99, "Si": 24.89}, "method": "The learned potential PET-MAD-S 1.6 cooled 6 melts of about 98 atoms (starting temperature 3700 to 4300 K) at 81 to 95 K/ps, with its pressure corrected to DFT's, to 45% of their starting temperature, and then to 300 K in a few ps. r²SCAN+rVV10 then relaxed each glass's atoms and volume at 0 K. Springs kept the hot anions from pairing. So fast a quench leaves more disorder than a real glass has, and the composition may really crystallise or unmix. VASP then calculated the cells in r²SCAN+rVV10 at one k-point, without spin. A cell counts as relaxed if no force is over 0.15 eV/Å. A learned potential proposes how the ions follow a strain or a field, and directions in which it slides are pinned. That can leave one cell's modulus a fifth too high. The moduli are Voigt's averages, an upper bound. Neighbours are counted within 1.32 times the cation's usual distance to its three nearest anions, and their means are over the cations. The mean bond length averages each kind of bond's median. The formation energy is from the elements' crystals and molecules, whose runs had their own cutoff and k-meshes, with no correction. The electrons' responses are plain r²SCAN's. The spectrum is of independent electrons on a finer mesh, with the empty bands raised by HSE06's shift. Tauc's line is fitted where α is 30,000 to 200,000 per cm, and no gap is given where it ends well below the cells' lowest transitions. The index is at 633 nm, from ε∞ in a finite field, with that spectrum's dispersion.", "check_against_measurements": {"summary": "Against measurements on dense films and bulk glasses of oxides and oxynitrides, this method's mean error, and its root-mean-square error in a change, were: density 1% low and 5% (45 cases); Young's modulus 18% low and 21% (29 cases); index 1% high and 3% (34 cases); dielectric constant κ 3% low and 37% (76 cases); Tauc gap 13% low and 23% (31 cases, and 1 with no value). Over amorphous materials of all sorts, they were 1% high and 2% for 50 bond lengths, and 1% high and 13% for 53 coordination numbers. No formation energy or thermal conductivity was compared.", "properties": {"density": {"bar": "met", "least_change_taken_as_resolved": "12%"}, "Young's modulus": {"bar": "missed, with an error in a change of 21% (23% among films), against a bar of 11% and 64% for predicting no change", "least_change_taken_as_resolved": "26%"}, "refractive index": {"bar": "missed, with an error in a change of 4.1% among films, against a bar of 3.5% and 19% for predicting no change", "least_change_taken_as_resolved": "7%"}, "dielectric constant κ": {"bar": "missed, with an error in a change of 37% (45% among films), against a bar of 15% and 90% for predicting no change", "least_change_taken_as_resolved": "45%"}, "Tauc gap": {"bar": "missed, with an error in a change of 23%, against a bar of 9% and 39% for predicting no change", "least_change_taken_as_resolved": "26%"}, "mean bond length": {"bar": "missed, with an error in a change of 2.7% among films, against a bar of 2% and 22% for predicting no change", "least_change_taken_as_resolved": "4%"}, "mean coordination number": {"bar": "missed, with an error in a change of 13% (15% among films), against a bar of 10% and 69% for predicting no change", "least_change_taken_as_resolved": "17%"}}}, "density_g_per_cm3": {"mean": 3.087, "standard_error": 0.057, "cells": 6}, "youngs_modulus_gpa": {"mean": 88.08, "standard_error": 5.917, "cells": 6}, "refractive_index": {"mean": 1.652, "standard_error": 0.012, "cells": 4}, "static_dielectric_constant": {"mean": 8.128, "standard_error": 0.785, "cells": 4}, "tauc_gap_ev": {"mean": 5.348, "standard_error": 0.152, "cells": 4}, "mean_coordination": {"mean": 4.569, "standard_error": 0.04, "cells": 6}, "mean_bond_length_angstrom": {"mean": 1.967, "standard_error": 0.018, "cells": 6}, "formation_energy_ev_per_atom": {"mean": -2.677, "standard_error": 0.009, "cells": 6}, "reuss_lower_bound_on_youngs_modulus_gpa": 76.552, "neighbours": {"Al": {"N": {"number": 0.784, "median_distance_angstrom": 1.884}, "O": {"number": 3.412, "median_distance_angstrom": 1.776}}, "Ba": {"N": {"number": 1.519, "median_distance_angstrom": 3.115}, "O": {"number": 6.889, "median_distance_angstrom": 2.901}}, "N": {"Al": {"number": 0.58, "median_distance_angstrom": 1.884}, "Ba": {"number": 0.594, "median_distance_angstrom": 3.115}, "Si": {"number": 2.174, "median_distance_angstrom": 1.708}}, "O": {"Al": {"number": 0.592, "median_distance_angstrom": 1.776}, "Ba": {"number": 0.633, "median_distance_angstrom": 2.901}, "Si": {"number": 1.486, "median_distance_angstrom": 1.633}}, "Si": {"N": {"number": 1.02, "median_distance_angstrom": 1.708}, "O": {"number": 2.973, "median_distance_angstrom": 1.633}}}, "spectrum": {"note": "Near and below the gap it includes the defect states that so fast a quench leaves.", "photon_energy_ev": [4.3, 4.8, 5.3, 5.8, 6.3, 6.8, 7.3, 7.8, 8.3], "epsilon_2": [0.0, 0.009, 0.04, 0.093, 0.196, 0.381, 0.611, 0.889, 1.218]}, "notes_on_the_results": {"remarks": ["HSE06's highest filled and lowest empty levels at Γ, which may be a defect's, lie 4.47, 4.73, 4.75, 4.82 eV apart in the cells. It puts the six levels on each side of the gap 0.97 eV further apart, on average, than r²SCAN does.", "Tauc's line is fitted to the cells' mean r²SCAN spectrum of independent electrons, raised by that much, where α is 30,000 to 200,000 cm⁻¹. α first reaches 10,000 cm⁻¹ at 5.70 eV and 100,000 cm⁻¹ at 7.05 eV.", "The cells' own indices are 1.670, 1.649, 1.618, 1.668, and those cells' mean density is 3.065 g/cm³."]}, "run_times": ["melt and quench on the learned potential PET-MAD-S 1.6 (with VASP's single points, to correct its pressure), 6 runs (97 to 99 atoms): 2,788 to 4,351 s each on 4 vCPUs (Intel Xeon).", "r²SCAN+rVV10 relaxation in VASP, 6 runs (97 to 99 atoms): 190 to 1,032 s each on 16 vCPUs (AMD EPYC, Intel Xeon).", "r²SCAN response to a field in VASP, 4 runs (97 to 99 atoms): 904 to 1,945 s each on 16 vCPUs (AMD EPYC, Intel Xeon).", "r²SCAN+rVV10 force constants in VASP, 4 runs (97 to 99 atoms): 397 to 1,033 s each on 16 vCPUs (AMD EPYC, Intel Xeon).", "r²SCAN+rVV10 elastic constants in VASP, 6 runs (97 to 99 atoms): 717 to 1,233 s each on 16 vCPUs (AMD EPYC, Intel Xeon).", "HSE06 levels in VASP, 4 runs (97 to 99 atoms): 144 to 225 s each on 16 vCPUs (AMD EPYC, Intel Xeon).", "r²SCAN optical spectrum in VASP, 4 runs (97 to 99 atoms): 324 to 709 s each on 16 vCPUs (AMD EPYC, Intel Xeon)."]}